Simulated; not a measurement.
{"formula": "ZnGeO3", "space_group": "Amm2", "property": "Raman spectrum", "method": {"name": "harmonic modes at Γ, from force constants, Born charges and Raman tensors by perturbation theory in r²SCAN, with Placzek's formula for a powder's areas at 532 nm and 300 K, off resonance", "program": "Our DFT code, with our own scripts for the modes, their symmetries and their areas", "known_error": "In our tests on 40 insulators, half of 110 measured Raman lines were met within 1.4%, and nine in ten within 7%; the line of largest area was the one that is measured strongest in 8 of 10 crystals (whose spectra we took from memory), and no efficiency was set against a measured one."}, "notes": ["Strongest means of largest area. Widths aren't calculated, and a narrow line may stand taller.", "Only a few kinds of bond are examined in naming a mode's motion, so it may also stretch others.", "Stability away from Γ wasn't calculated.", "The remaining notes are on the crystal's structure and ground state.", "The gap of an oxide of Zn, Cd, In or tetravalent Sn in r²SCAN is often half the real one."], "caution": "Some of these results are doubtful; see the notes after them.", "structure": {"cell": {"a": 3.005, "b": 5.567, "c": 8.483}, "sites": [["Zn", "2a", 0, 0, 0], ["Ge", "2b", 0.5, 0, 0.3674], ["O", "2a", 0, 0, 0.2485], ["O", "4e", 0.5, 0.2358, 0.9731]], "relaxed_in": "r²SCAN", "starting_structure": "a calculated one from the Alexandria database"}, "values": {"lines_allowed_by_symmetry": 12, "strongest_line_cm-1": 847, "strongest_line_percent_of_area": 46, "strongest_line_efficiency_1e-9_per_cm_per_sr": 110, "total_efficiency_1e-9_per_cm_per_sr": 250, "lines": [{"frequency_cm-1": 50, "symmetry": "B2", "area_percent_of_strongest": null, "kinetic_energy_and_motion": "O 92%"}, {"frequency_cm-1": 155, "symmetry": "B1", "area_percent_of_strongest": 4, "kinetic_energy_and_motion": "Ge 45%, Zn 44%"}, {"frequency_cm-1": 187, "symmetry": "A1", "area_percent_of_strongest": 11, "kinetic_energy_and_motion": "Zn 65%, Ge 18%, O 17%"}, {"frequency_cm-1": 267, "symmetry": "B2", "area_percent_of_strongest": 2, "kinetic_energy_and_motion": "O 48%, Zn 48%"}, {"frequency_cm-1": 285, "symmetry": "A2", "area_percent_of_strongest": 13, "kinetic_energy_and_motion": "O 100%"}, {"frequency_cm-1": 329, "symmetry": "A1", "area_percent_of_strongest": 22, "kinetic_energy_and_motion": "O 79%, Ge 20%"}, {"frequency_cm-1": 362, "symmetry": "B2", "area_percent_of_strongest": 2, "kinetic_energy_and_motion": "O 53%, Ge 34%"}, {"frequency_cm-1": 407, "symmetry": "B1", "area_percent_of_strongest": 2, "kinetic_energy_and_motion": "O 76%, Zn 20%"}, {"frequency_cm-1": 603, "symmetry": "A1", "area_percent_of_strongest": 49, "kinetic_energy_and_motion": "O 83%, Ge 17%; stretches Ge–O"}, {"frequency_cm-1": 646, "symmetry": "B1", "area_percent_of_strongest": 8, "kinetic_energy_and_motion": "O 87%; stretches Ge–O"}, {"frequency_cm-1": 780, "symmetry": "B2", "area_percent_of_strongest": 7, "kinetic_energy_and_motion": "O 81%, Ge 19%; stretches Ge–O"}, {"frequency_cm-1": 847, "symmetry": "A1", "area_percent_of_strongest": 100, "kinetic_energy_and_motion": "O 95%; stretches Ge–O"}], "optical_modes_by_where_symmetry_allows_them": {"Raman": "A2", "Raman and infrared": "4A1 + 3B1 + 4B2"}, "mean_electronic_permittivity": 3.11}, "ground_state": {"method": "r²SCAN", "program": "our DFT code", "energy_above_hull_meV_per_atom": 87, "magnetic_order": "none"}, "repeats": [{"of": "the Raman spectrum", "report": ["Where the record gives no value, any figure that this repeat has for it isn't a value either.", "The force constants were calculated again, by displacements in VASP with r²SCAN, on the first calculation's structure, with no atom relaxed again. The highest mode lies at 863 cm⁻¹. The line at 847 cm⁻¹ moves to 863. Both programs then gave strengths in PBEsol, VASP from the permittivity with the atoms moved along a mode, and VASP's is 1.00 times our DFT code's for the line at 863 cm⁻¹. With the new frequencies, the strongest line is then at 863 cm⁻¹, and has an efficiency of 111 × 10⁻⁹ per cm and steradian. VASP repeated the strength of one line alone, and any other line keeps the first calculation's, at its new frequency. Each line's motion is the first calculation's, so a different mixing of the modes of one symmetry would go unseen. A repeated strength is our DFT code's in r²SCAN, scaled by the two programs' ratio in PBEsol, so an error that our DFT code makes only in r²SCAN would go unseen.", "A value that rests on strengths which weren't repeated (here the scattering efficiency of all the Raman lines above 50 cm⁻¹, longitudinal ones aside; the share of the strongest Raman line in the spectrum's area) isn't checked by this."], "run_times": {"this_calculation": ["Our DFT code, PBEsol DFPT Raman tensors and χ⁽²⁾ with their ground state (5 atoms, 200 k-points, 896-point k-mesh for the density and further k-points of its own for the field's response): 1.8 min on 16 vCPUs (Intel Xeon)."]}}], "notes_on_the_results": {"notes": ["Its lines under 50 cm⁻¹ aren't counted among the strongest, in the shares or in the efficiencies. They lie close to the laser's own line, and their areas go nearly as the inverse square of an unsure frequency. As calculated, and in percent of the strongest line above 50 cm⁻¹, the area is 1 at 50 cm⁻¹.", "In the vibration at 847 cm⁻¹, with the largest move of an atom taken as 0.1 Å, the first-order changes of length include 0.00 to +0.11 Å for Ge–O (1.72 to 1.81 Å long, and changing most at 1.72) and −0.06 to −0.02 Å for Zn–O (2.01 to 2.11 Å long, and changing most at 2.01).", "For the three strongest lines above 50 cm⁻¹, the sites with at least 15% of the kinetic energy are: O2 (93%) in the A1 line at 847 cm⁻¹; O1 (82%) and Ge (17%) in the A1 line at 603 cm⁻¹; O2 (76%) and Ge (20%) in the A1 line at 329 cm⁻¹. An element's sites are numbered in the structure's order.", "With a least direct gap of only 2.03 eV in r²SCAN, the Raman strengths are rough, and in our test a gap of 1.2 eV gave ZnO the wrong strongest line. They grow fast as a gap narrows, so any error in the gap shows in them, and a laser of 2.33 eV that is near the real gap, or above it, gives other strengths, by resonance.", "Polar modes are given at their transverse frequencies, with only the Raman area that is scattered within about 15 cm⁻¹ of those. Their longitudinal and oblique waves scatter at other frequencies, up to 892 cm⁻¹, and are left out of the lines, the total and the shares.", "The remaining notes are on the crystal's structure and ground state.", "Another structure of this formula, one from the Materials Project in space group R-3, lies 71 meV per atom below the crystal."]}, "run_times": {"this_property": ["Our DFT code, r²SCAN DFPT Γ-point phonons, permittivity and Born charges with their ground state (5 atoms, 224 k-points, further k-points of its own for the field's response): 16 s on 16 vCPUs (AMD EPYC).", "Our DFT code, r²SCAN DFPT Raman tensors and χ⁽²⁾ with their ground state (5 atoms, 200 k-points, 588-point k-mesh for the density and further k-points of its own for the field's response): 36 s on 16 vCPUs (AMD EPYC).", "Together these used 14 vCPU-minutes."]}}